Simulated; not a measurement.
{"formula": "C10H8BiCl3N2", "space_group": "P-1", "property": "effective masses", "method": {"name": "r²SCAN+rVV10 without spin–orbit coupling or phonons, as the bare bands' conductivity masses, averaged over each edge's carriers at 300 K", "program": "The DFT code and BoltzTraP2 26.3.1", "known_error": "We have no test on bands as narrow as its holes', whose masses depend strongly on the functional, and whose real carriers often hop as small polarons, while in our tests the electrons' masses of 12 semiconductors were 8% off HSE06's."}, "notes": ["A carrier's mass is the harmonic mean over directions.", "The distance to the next band is the least at one k-point, among the states within 0.1 eV of the edge.", "Spin–orbit coupling on its heavy atoms can change the masses markedly.", "Coordinates of k are in the reciprocal axes of the conventional cell."], "caution": "The crystal's structure or ground state is in some doubt; see the notes after the results.", "values": {"electron_mass_mₑ": 2.8, "electron_masses_by_direction_mₑ": {"at 13° from [110]": 1.7, "at 13° from [1−1−1]": 3.2, "at 8° from [01−1]": 5.5}, "electron_density_of_states_mass_mₑ": 2.6, "effective_density_of_conduction_states_at_300_K_per_cm3": 1.1e+20, "conduction_bottom_at": "zone-boundary point k = (0.5, 0.5, 0)", "distance_to_the_next_conduction_band_eV": 0.03, "hole_mass_mₑ": 7.8, "hole_masses_by_direction_mₑ": {"at 13° from b": 5.4, "at 17° from [11−1]": 8.5, "at 26° from [1−11]": 12}, "hole_density_of_states_mass_mₑ": 7.1, "effective_density_of_valence_states_at_300_K_per_cm3": 4.8e+20, "valence_top_at": "zone-boundary point k = (0.5, 0.5, 0.5)", "distance_to_the_next_valence_band_eV": 0.05}, "structure": {"cell": {"a": 8.138, "b": 8.661, "c": 9.724, "alpha": 65.48, "beta": 87.13, "gamma": 87.79}, "sites": [["N", "2i", 0.1612, 0.1221, 0.2186], ["N", "2i", 0.2503, 0.3104, 0.7627], ["H", "2i", -0.0143, 0.2631, 0.2794], ["H", "2i", 0.0921, 0.4002, 0.8867], ["H", "2i", 0.1817, 0.4714, 0.2822], ["H", "2i", 0.2882, 0.6034, 0.8998], ["H", "2i", 0.3523, -0.0079, 0.1629], ["H", "2i", 0.3644, 0.5703, 0.3584], ["H", "2i", 0.4237, 0.2371, 0.6381], ["H", "2i", 0.434, 0.8151, 0.8355], ["Bi", "2i", 0.0373, 0.0974, 0.7629], ["C", "2i", 0.1151, 0.2536, 0.2508], ["C", "2i", 0.2142, 0.4122, 0.8332], ["C", "2i", 0.2267, 0.3686, 0.2539], ["C", "2i", 0.3205, 0.1007, 0.1881], ["C", "2i", 0.3251, 0.5257, 0.84], ["C", "2i", 0.3937, 0.3477, 0.2229], ["C", "2i", 0.3995, 0.3199, 0.6957], ["C", "2i", 0.4392, 0.2103, 0.1882], ["C", "2i", 0.4822, 0.5353, 0.772], ["C", "2i", 0.4824, 0.5709, 0.3018], ["Cl", "2i", 0.1221, 0.6871, 0.4583], ["Cl", "2i", 0.1769, 0.8241, 0.0242], ["Cl", "2i", 0.235, 0.0039, 0.6001]], "relaxed_in": "r²SCAN+rVV10", "starting_structure": "a measured one from the Crystallography Open Database"}, "ground_state": {"method": "r²SCAN+rVV10", "program": "dft", "energy_above_hull_meV_per_atom": 218, "magnetic_order": "none"}, "notes_on_the_results": {"notes": ["The remaining notes are on the crystal's structure and ground state.", "Spin–orbit coupling narrows the gap in r²SCAN+rVV10 little, if at all. In our tests on such compounds of Pb, Bi or Po, that gap was typically 20 to 30% narrower than HSE06's, which may itself be too wide."]}, "run_times": {"this_property": ["r²SCAN+rVV10 single point with band energies, 6 runs (48 atoms, 3×3×3 k-mesh): from 13 s (bands at 1 k-point) to 54 s (bands at 320 k-points) on 16 vCPUs (AMD EPYC), summing to 3.4 min.", "BoltzTraP2, band interpolation and Boltzmann transport (48 atoms, 4 bands, 365 irreducible k-points): 4 s on 4 vCPUs (AMD EPYC).", "Together these used 55 vCPU-minutes."]}}